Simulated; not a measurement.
{"formula": "C5H6CdCl3N3O2", "space_group": "C2/c", "property": "Bader charges", "method": {"name": "r²SCAN+rVV10, with Bader's analysis of the density", "program": "our DFT code", "known_error": "In our tests on over 100 crystals, our DFT code's and VASP's mean charges of an element differed by 0.01 e in the median, and by about 0.3 e at most, in perchlorates, where our DFT code's match a calculation with all the electrons."}, "notes": ["Sites are numbered by element in the order of the structure's list, and are given only where an element's atoms differ by 0.05 e or more.", "A Bader charge is not an oxidation state: in a salt it's usually smaller, and in an alloy it also counts how the atoms share the space.", "Our own script averages the atoms' charges, and gives any maximum of the density on a bond between two like atoms of a non-metal or metalloid to those atoms.", "The remaining notes are on the crystal's structure and ground state.", "The gap in r²SCAN+rVV10 is typically 20 to 30% too narrow, by our tests."], "structure": {"cell": {"a": 27.893, "b": 10.344, "c": 7.175, "beta": 95.75}, "sites": [["Cd", "8f", 0.0335, 0.1704, 0.4803], ["C", "8f", 0.1301, 0.3823, 1.0004], ["C", "8f", 0.1526, 0.1647, 0.9429], ["C", "8f", 0.1714, 0.4268, 0.9196], ["C", "8f", 0.1918, 0.2072, 0.8597], ["C", "8f", 0.2017, 0.34, 0.8491], ["O", "8f", 0.2078, 0.0002, 0.274], ["O", "8f", 0.2433, 0.3476, 0.2944], ["N", "8f", 0.0981, 0.46, 0.065], ["N", "8f", 0.1237, 0.252, 1.0112], ["N", "8f", 0.2207, 0.1136, 0.774], ["H", "8f", 0.0678, 0.4258, 0.1164], ["H", "8f", 0.0952, 0.2156, 0.0748], ["H", "8f", 0.1019, 0.4424, 0.5477], ["H", "8f", 0.1431, 0.0639, 0.9561], ["H", "8f", 0.1778, 0.4702, 0.4129], ["H", "8f", 0.233, 0.3727, 0.7843], ["Cl", "4e", 0, 0.3545, 0.25], ["Cl", "4e", 0, 0.7097, 0.25], ["Cl", "8f", 0.0519, 0.051, 0.1417], ["Cl", "8f", 0.1188, 0.2429, 0.4806]], "relaxed_in": "r²SCAN+rVV10", "starting_structure": "a measured one from the Crystallography Open Database"}, "values": {"mean_charges_e": {"Cd": 1.21, "C": 0.42, "O": -0.49, "N": -0.77, "H": 0.33, "Cl": -0.67}, "charges_of_unlike_sites_e": {"C1": 1.13, "C2": 0.57, "C3": 0.03, "C4": 0.35, "C5": 0.01, "N1": -1.31, "N2": -1.34, "N3": 0.34, "H1": 0.49, "H2": 0.5, "H3": 0.5, "H4": 0.19, "H5": 0.14, "H6": 0.18}, "mean_basin_volumes_Å3": {"Cd": 16.1, "C": 9.3, "O": 17.8, "N": 12.6, "H": 4.2, "Cl": 31.3}}, "ground_state": {"method": "r²SCAN+rVV10", "program": "our DFT code", "energy_above_hull_meV_per_atom": 300, "magnetic_order": "none"}, "notes_on_the_results": {"notes": ["The remaining notes are on the crystal's structure and ground state.", "Its volume ends 5% smaller than in the measured structure from which it began. The calculation leaves out thermal and zero-point expansion."]}, "run_times": {"this_property": ["Our DFT code, r²SCAN+rVV10 single point with Bader charges (80 atoms, 40 k-points): 32 s on 16 vCPUs (AMD EPYC)."]}}